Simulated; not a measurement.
{"formula": "Cu6SnWS8", "space_group": "F-43m", "property": "large polarons", "method": {"name": "r²SCAN, by Fröhlich's model and Feynman's solution of it, from the band masses, the Born charges and the vibrations at Γ", "program": "dft", "known_error": "In our tests on six simple semiconductors and halides, the electrons' coupling lay within 20% of the value that follows from measurements in five (listed by Devreese, arXiv:cond-mat/0004497) and was half of it in CuCl (whose measured phonon we took from memory), and holes, edges of d or f bands and compounds of Pb, Bi or Po weren't tested."}, "notes": ["Spin–orbit coupling is left out. Where an edge is made of the levels of Sn or W, other than s levels, it can change that carrier's mass severalfold, and the other values change with the mass.", "Masses are in electron masses, at the polar phonons' energy from each band edge, and α is the Fröhlich coupling. The model leaves out short-range forces, which can trap a carrier whatever its α.", "The remaining notes are on the crystal's structure and ground state.", "r²SCAN puts Cu's and Ag's filled d levels too high, so such a compound's gap is typically 0.6 to 1.1 eV too narrow, and can close."], "caution": "Some of these results are doubtful; see the notes after them.", "values": {"electron_frohlich_coupling": 0.16, "electron_polaron_binding_meV": 5.3, "electron_polaron_mass_m_e": 0.23, "hole_frohlich_coupling": 0.375, "hole_polaron_binding_meV": 12, "hole_polaron_mass_m_e": 1.2, "mean_longitudinal_polar_phonon_meV": 33}, "structure": {"cell": {"a": 10.808}, "sites": [["Cu", "24f", 0.2515, 0, 0], ["Sn", "4c", 0.25, 0.25, 0.25], ["W", "4a", 0, 0, 0], ["S", "16e", 0.3803, 0.3803, 0.3803], ["S", "16e", 0.8795, 0.8795, 0.8795]], "relaxed_in": "r²SCAN", "starting_structure": "a calculated one from the Materials Cloud three-dimensional crystals database, as copied in the data set Massive Atomic Diversity"}, "ground_state": {"method": "r²SCAN", "program": "dft", "energy_above_hull_meV_per_atom": 0, "magnetic_order": "none"}, "notes_on_the_results": {"notes": ["ε∞ is 7.34 and ε₀ is 8.35, and 1/ε∞ − 1/ε₀, as a mean over directions, is 0.0165. The longitudinal polar modes that screen most lie between 18 and 42 meV.", "Electrons: the conductivity mass is 0.23, and α uses ⟨√m⟩² = 0.22. Summed over the polar modes, α is 0.16, and with a mean phonon of 33 meV the length √(ħ/2mω) is 23.1 Å. The polaron is bound by 5.3 meV, and its mass is 0.23.", "Holes: the conductivity mass is 1.2, and α uses ⟨√m⟩² = 1.2, over 3 bands. Summed over the polar modes, α is 0.38, and with a mean phonon of 33 meV the length √(ħ/2mω) is 9.9 Å. The polaron is bound by 12.4 meV, and its mass is 1.2. By direction and band, the masses run from about 0.19 to 4.8 or more, so one mass stands for them only roughly.", "Each band within 0.12 eV of an edge is calculated out to 0.4 Å⁻¹ from it, and interpolated smoothly between the calculated directions. The conductivity mass is from the carriers' mean squared speed in those bands, by Boltzmann's weights. Their kT is set to two fifths of the phonons' energy, so that a parabolic band's current would be carried at that energy.", "For the coupling and the range of masses, a band is taken as a parabola in each direction, which understates α and the polaron's mass where it flattens further out. Where it doesn't reach the phonons' energy, the parabola is fitted where it comes nearest to that, and is rough. In the coupling, a split-off band counts by its Boltzmann factor at 300 K, or is left out if it's over 0.04 eV away and flat in some direction. A polaron's mass is the conductivity mass times the factor that Feynman's whole solution gives for the ellipsoid that best fits its band.", "With so narrow a calculated gap, ε∞ and a light band's mass can be far off, and the polarons' values with them.", "The remaining notes are on the crystal's structure and ground state.", "Learned potentials relaxed some other structures of this formula and put them higher, and DFT didn't calculate them, so one may still be lower."]}, "run_times": {"this_property": ["r²SCAN DFPT Γ-point phonons, permittivity and Born charges with their ground state (16 atoms, 5×5×5 k-mesh, further k-points of its own for the field's response): 98 s on 16 vCPUs (AMD EPYC).", "r²SCAN single point with band energies (16 atoms, 4×4×4 k-mesh, bands at 49 k-points): 13 s on 16 vCPUs (AMD EPYC).", "Together these used 30 vCPU-minutes."]}}